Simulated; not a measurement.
{"formula": "(NH4)2MoF6", "space_group": "P-3m1", "property": "effective masses", "method": {"name": "r²SCAN+U+rVV10 without spin–orbit coupling or phonons, as the bare bands' conductivity masses, averaged over each edge's carriers at 300 K", "program": "The DFT code and BoltzTraP2 26.3.1"}, "notes": ["A carrier's mass is the harmonic mean over directions.", "The distance to the next band is the least at one k-point, among the states within 0.1 eV of the edge.", "A density-of-states mass is that of one band with both spins which would hold as many carriers.", "The moments are held in their order, which a real crystal may have lost at 300 K. Another order, even of nearly the same energy, can halve or double a heavy mass.", "These masses can depend strongly on the U, and with the same U two codes differed by a quarter in one of our tests. Real carriers in such a crystal may hop as small polarons, which are left out.", "The remaining notes are on the crystal's structure and ground state.", "r²SCAN+U+rVV10 can choose the wrong magnetic order, or give one to a crystal that really has none."], "caution": "Some of these results are doubtful; see the notes after them.", "structure": {"cell": {"a": 5.925, "c": 4.688}, "sites": [["N", "2d", "1/3", "2/3", 0.2958], ["H", "2d", "1/3", "2/3", 0.0777], ["H", "6i", 0.24, 0.76, 0.3726], ["Mo", "1a", 0, 0, 0], ["F", "6i", 0.1568, 0.8432, 0.7597]], "relaxed_in": "r²SCAN+U+rVV10 (U = 2.7 eV on Mo)", "starting_structure": "a calculated one from the Open Quantum Materials Database"}, "values": {"electron_mass_mₑ": 11, "electron_masses_by_direction_mₑ": {"in the ab plane": 18, "along c": 5.9}, "electron_density_of_states_mass_mₑ": 5.6, "effective_density_of_conduction_states_at_300_K_per_cm3": 3.3e+20, "conduction_bottom_at": "Γ", "distance_to_the_next_conduction_band_of_its_spin_eV": 3.19, "distance_to_the_conduction_bottom_of_the_other_spin_eV": 1.06, "hole_mass_mₑ": 13, "hole_masses_by_direction_mₑ": {"in the ab plane": 13, "along c": 12}, "hole_density_of_states_mass_mₑ": 10, "effective_density_of_valence_states_at_300_K_per_cm3": 8.2e+20, "valence_top_at": "M", "distance_to_the_next_valence_band_of_its_spin_eV": 0.0, "distance_to_the_valence_top_of_the_other_spin_eV": 2.99}, "ground_state": {"method": "r²SCAN+U+rVV10", "program": "dft", "energy_above_hull_meV_per_atom": 0, "magnetic_order": "ferromagnetic", "kind_of_order_is_decided_in_this_method": false}, "notes_on_the_results": {"notes": ["The remaining notes are on the crystal's structure and ground state.", "The magnetic order is undecided, since the lowest states are too close to rank with confidence.", "The gap depends on the order: in r²SCAN+U+rVV10 and on the same k-points, another state, with opposed spins and no net moment, has a gap that is 0.07 eV wider.", "The gap in r²SCAN+U+rVV10 may be too narrow, but a U on Mo or W can also open a gap in a crystal that is really a metal."], "on_the_method": {"known_error": "We have no test on magnets or on crystals of molecules or on bands as narrow as its electrons' and holes', whose masses depend strongly on the functional and the U, and whose real carriers often hop as small polarons."}}, "run_times": {"this_property": ["r²SCAN+U+rVV10 single point with band energies, 4 runs (17 atoms, 384 k-points, spin-polarised): from 10 s (bands at 60 k-points) to 26 s (bands at 320 k-points) on 16 vCPUs (Intel Xeon), summing to 65 s.", "BoltzTraP2, band interpolation and Boltzmann transport (17 atoms, 3 bands, 73 irreducible k-points): 3 s on 4 vCPUs (Intel Xeon).", "Together these used 18 vCPU-minutes."]}}